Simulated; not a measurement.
{"formula": "U2Co21B6", "space_group": "Fm-3m", "property": "orbital make-up of the electronic states", "method": {"name": "r²SCAN, with Löwdin's projections of the states", "program": "our DFT code", "known_error": "In our tests on 61 crystals, our DFT code and VASP agreed within 0.05 eV on a centre and 1 point on a share nine times in ten, but another choice of orbitals often changes a share by 10 to 60% of itself, and typically moves a centre by 0.1 eV, or by 0.3 for an early metal's d and 0.7 for a metal's p."}, "notes": ["Our DFT code projects the states on free atoms' orbitals, made orthogonal by Löwdin's method, and our own script averages over energy, so counts and shares are approximate.", "A shell's centre is the mean energy of the middle 80% of its filled states, over all its element's atoms, and its marks are the means around their 10% and 90% points. Its count includes its share of the bonds, so a formally empty shell has one too.", "Energies are from the Fermi level, and states are counted down to −12 eV, or −17 for U 6d and B 2p. A shell may have gaps between its marks, so its centre is a mean and needn't be a level. Weight in a distant band can pull a mark far out, and the centre too.", "In reality the 5f states of U are much changed by spin–orbit coupling and by correlation, which are left out, so their figures are only a rough guide.", "Densities of states are of both spins, and are converged to about 5%, except beside narrow peaks and in dips. Those at the Fermi level are averaged over about 0.1 eV, so beside a steep edge they take in its tail.", "The rest of the states lies in shells that aren't named, such as most elements' outer s, or in no orbital, as between the atoms. Most metals' empty p shells aren't projected on, so their neighbours' counts and shares take in part of that weight.", "The d shell of U is wide enough to take in part of the neighbours' states, so its weight in the filled states and at the Fermi level can be too high.", "The remaining notes are on the crystal's structure and ground state.", "r²SCAN puts the magnetic metals Cr, Fe and Co too low in energy beside many of their compounds, so one that has been made can seem unstable, most of all where that element is among its competing phases.", "A partly filled 5f shell has several states in r²SCAN, and a calculation can end in one that is up to 0.1 eV per atom above the lowest, with another gap and another ranking of the magnetic orders. In our tests, r²SCAN's volumes for metals with moments on uranium ran from 4% too small to 7% too large.", "DFT can miss strong correlation in the 5f bands of uranium, so the real states at the Fermi level may be quite different.", "r²SCAN can give a metal moments that are too large, or that the real one lacks, and can choose the wrong order."], "caution": "The crystal's structure or ground state is in some doubt; see the notes after the results.", "structure": {"cell": {"a": 10.554}, "sites": [["U", "8c", 0.25, 0.25, 0.25], ["Co", "4a", 0, 0, 0], ["Co", "32f", 0.3829, 0.3829, 0.3829], ["Co", "48h", 0, 0.1697, 0.1697], ["B", "24e", 0.2737, 0, 0]], "relaxed_in": "r²SCAN", "starting_structure": "a measured one from the Crystallography Open Database"}, "values": {"filled_shells": {"U 6d": {"electrons_per_atom": 3.8, "centre_eV": -3.83, "lower_mark_eV": -6.6, "upper_mark_eV": -1.5}, "U 5f": {"electrons_per_atom": 2.9, "centre_eV": -1.97, "lower_mark_eV": -3.7, "upper_mark_eV": -0.4}, "Co 3d": {"electrons_per_atom": 7.8, "centre_eV": -2.59, "lower_mark_eV": -4.8, "upper_mark_eV": -0.7}, "B 2p": {"electrons_per_atom": 2.9, "centre_eV": -4.64, "lower_mark_eV": -6.6, "upper_mark_eV": -1.8}}, "states_at_the_fermi_level_per_eV_per_atom": 0.84, "mean_states_per_eV_per_atom_in_ranges_from_the_fermi_level": {"−1.5 to 0 eV": 1.07, "−0.3 to 0 eV": 0.82, "0 to 0.3 eV": 0.73, "0 to 1.5 eV": 1.06}, "shares_at_the_fermi_level_percent": {"Co 3d": 85, "U 5f": 6, "B 2p": 3, "U 6d": 2, "the rest": 5}, "states_at_the_fermi_level_per_eV_per_atom_of_its_element": {"U 6d": 0.18, "U 5f": 0.68, "Co 3d": 0.98, "B 2p": 0.1}}, "ground_state": {"method": "r²SCAN", "program": "our DFT code", "energy_above_hull_meV_per_atom": 6, "magnetic_order": "ferrimagnetic"}, "notes_on_the_results": {"notes": ["Within 1.5 eV of the Fermi level the density of states, per eV and atom and averaged over about 0.1 eV, is highest (1.87) at +1.40 eV. Within 1.5 eV of the Fermi level it is lowest (0.65) at +0.30 eV.", "The remaining notes are on the crystal's structure and ground state.", "The ground state's moments on uranium are the spins alone, without the orbital moments that spin–orbit coupling brings. The real moments on uranium, and their order, may be quite different, and in many such metals they vanish."]}, "run_times": {"this_property": ["Our DFT code, r²SCAN single point with density of states (29 atoms, 6×6×6 k-mesh, 11×11×11 k-mesh for the density of states, spin-polarised): 75 s on 16 vCPUs (AMD EPYC)."]}}